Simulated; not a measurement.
{"series": "Guests put into the same voids of amorphous ZrB₂, in which only the guest changes", "guest": "Bi", "host": "amorphous ZrB₂", "what": "One extra Bi atom, put in turn into each cell's roomiest void and the roomiest that lies 4.5 Å or more from that, and the lowest way that was found out of the place in which it comes to rest. That can be the site of a host atom, which it has pushed away. These are single hops, often uphill or with neighbours moving too, and not a path across the film.", "method": "Plane-wave PAW DFT in our DFT code, in neutral cells at the host's own lattice, with a Gaussian smearing of 0.1 eV and no vibrational terms. r²SCAN relaxed the atoms to about 0.025 eV/Å, and ran climbing-image elastic bands to 0.06, at the one k-point (¼, ¼, ¼) and without the program's default test that a top has only one unstable direction. Its energies are single points with a search for lower electronic states, on a shifted 2×2×2 mesh, with a smooth cutoff centred on 510 eV, and are extrapolated to no smearing. PBEsol and RPBE have the same structures, scaled to the host's volume in that functional, with no relaxation or search of their own, so a very low barrier can come out negative. They start from r²SCAN's state, or for a foreign guest from V to Ni afresh, with a moment on it.", "search": "The learned potential PET-MAD-S 1.6 let the guest fall, up to six times, to any lower state that it found within 2 Å or behind a barrier under 0.3 eV. It then pulled it in up to 16 directions until it rested in a well 2 Å or more away, and relaxed up to six of those paths. r²SCAN ran up to four of the lowest. From r²SCAN's start, another learned potential then made bands to up to 32 points around the guest, and r²SCAN ran up to three of the lowest. Where r²SCAN met a lower start, both searches proposed again from there, for up to six rounds in all. r²SCAN's lowest band from the last start that moves the guest 1.8 Å or more is given, with any that ends in a well preferred.", "definitions": "The solution energy is the cell's with the guest, less the host's and that of an atom of the guest's element. Where the host relaxed to a lower state once the guest was taken out, that state is the reference (host_settled_by_eV). The barrier is the path's top over its start, and the top over the element is the sum of those two. Any settling of the glass along the path counts in its top and end. An element's reference is its crystal, relaxed in each functional: rhombohedral Bi. A rate is (kT/h) exp(−barrier/kT), with that prefactor assumed, for a guest that is already at the start. It ignores the hop back, and so is no rate of diffusion. Neighbours lie within 0.45 Å of the sum of the two covalent radii. Charges and volumes are Bader's, and are null where the program warned of unstable basins at or beside the guest, and for Be, whose charges proved erratic. Moments are Hirshfeld's, and in a host that is otherwise no magnet a small one on the cell alone may be an artefact. atoms_near lists those within 3.6 Å of the guest, by their x, y and z from it in Å. band is at the one k-point, and gives each image's distance of the guest from its start in Å, and its energy in eV. Of the other bands, an unfinished one was usually stopped as too high, so its top is no saddle, and one to no well ends under 0.05 eV below its top. band's_warnings are the program's own codes. estimated_change_at_a_relaxed_volume_eV comes from the pressures and the bulk modulus, and isn't included in any value.", "lab_check": "This missed its check. It rests on three loose measurements of Cu's activation energy, with a mark of 25% on average. The last probably includes the energy of solution, and our mean top over the element is 58% under it. We found no value that we could use for amorphous Ta–N, Ta–Si–N, Ti–Si–N, W–N or a carbide. In 32 scored cases in metallic glasses the same barrier was on average 53% off, and too low in all. So these single hops' barriers and rates shouldn't be taken for those of long-range diffusion. No solution energy was checked.", "known_errors": "Sites differ, so in nitrides and carbides a case's mean solution energy has a standard error of about 0.24 eV (34% of its typical size), and its mean barrier one of 0.23 eV (18%). In other hosts those are 0.16 eV (26%) and 0.18 eV (16%). A missed path leaves a barrier too high, and a missed site leaves a solution energy too high and usually its barrier too low. A settling of the glass that no run exposed counts as binding, and leaves a solution energy too low. The later rounds of the search lowered the first round's top by over 0.1 eV in 161 of 791 voids. In 5% of hops the motion across the top is chiefly the host's, so the barrier of the guest's own step may differ. In 15 cases, a search twice as hard from another seed moved 90 solution energies by a mean of 0.24 eV (31% of their mean size): 22 down and 14 up by over 0.1 eV, and at worst by 2.0. It moved 88 barriers by a mean of 0.29 eV (22% of their mean size): 22 down and 24 up by over 0.1 eV, and at worst by 2.5. It moved those 15 cases' mean barriers by a mean of 0.16 eV (12% of their mean size). Going from the one k-point to the mesh moved 1309 barriers of voids and vacancies by a mean of 0.05 eV (5% of their mean size), and a 3×3×3 mesh then moved 16 voids' barriers by a mean of 0.02 eV (1% of their mean size). VASP's r²SCAN, on the same structures, differed from 23 barriers by a mean of 0.005 eV (0.5% of their mean size). The test of a top's order left 13 voids' barriers unchanged, 12 of them in metallic glasses. Three more, in trial cells of nitrides, gave no comparison, as the repeat found a lower start. No larger cell was tried.", "the_host": {"cells": "3 periodic cells with no surface, chosen from four or five for a low energy and no strong Bragg peak, though so small a cell can be partly ordered or demixed. Learned potentials quenched them from the melt (NEP89, under 1 GPa, at about 9 and 40 K/ps). The learned PET-MAD-S 1.6 annealed each briefly and kept whichever of 600 or more local disturbances, swaps of unlike atoms among them, lowered it, and r²SCAN relaxed it to about zero stress. Such a glass can still settle further, and a deposited film can be more porous, less pure or crystalline.", "atoms_in_a_cell": {"B": 80, "Zr": 40}, "in_r²SCAN_without_spin": {"density_g_cm3": 5.58, "one_cell's_rough_bulk_modulus_GPa": 190, "states_at_the_Fermi_level_per_eV_and_atom": 0.25, "mean_Bader_charges_e": {"B": -0.79, "Zr": 1.57}}}, "over_the_voids": {"solution_energy_eV": {"count": 6, "r²SCAN's_range": [0.33, 5.22], "r²SCAN's_standard_error": 0.67, "methods'_agreement_beyond_0.05_eV": {"on_each_member's_sign": {"agree": 6, "disagree": 0}, "on_each_pair's_order": {"agree": 14, "disagree": 1}}}, "barrier_eV": {"count": 6, "r²SCAN's_range": [1.67], "r²SCAN's_standard_error": 0.6, "methods'_agreement_beyond_0.05_eV": {"on_each_member's_sign": {"agree": 6, "disagree": 0}, "on_each_pair's_order": {"agree": 15, "disagree": 0}}}, "top_over_the_element_eV": {"count": 6, "r²SCAN's_range": [3.12], "r²SCAN's_standard_error": 1.07, "methods'_agreement_beyond_0.05_eV": {"on_each_member's_sign": {"agree": 6, "disagree": 0}, "on_each_pair's_order": {"agree": 14, "disagree": 0, "too_close_to_tell": 1}}}}, "voids": [{"cell": 1, "took_the_site_of_a_host_atom": "B", "solution_energy_eV": {"r²SCAN": 3.69, "PBEsol": 3.42, "RPBE": 3.61}, "barrier_eV": {"r²SCAN": 4.81, "PBEsol": 5.17, "RPBE": 4.66}, "top_over_the_element_eV": {"r²SCAN": 8.51, "PBEsol": 8.58, "RPBE": 8.27}, "end_over_start_eV": {"r²SCAN": 3.65, "PBEsol": 4.0, "RPBE": 3.56}, "log10_of_the_hop's_rate_per_s": {"100 °C": {"r²SCAN": -52.1, "PBEsol": -56.9, "RPBE": -50.1, "spread": 6.8}, "400 °C": {"r²SCAN": -22.9, "PBEsol": -25.5, "RPBE": -21.7, "spread": 3.8}}, "in_r²SCAN": {"start's_distance_from_the_void_Å": 2.1, "at_the_start": {"neighbours": {"B": {"count": 1, "shortest_Å": 2.43, "mean_Å": 2.43}, "Zr": {"count": 8, "shortest_Å": 2.85, "mean_Å": 3.05}}, "charge_e": -0.91, "volume_Å³": 26.8, "moment_μB": 0.0, "atoms_near": "B 0.00 -0.52 2.37; B 2.75 -0.01 0.61; Zr -1.38 2.44 0.52; Zr -2.44 0.01 -1.63; Zr 1.68 -2.22 1.05; Zr 1.56 -0.71 -2.44; Zr 1.68 2.40 -0.89; Zr -2.59 -0.11 1.69; Zr -1.75 -2.76 -0.05; Zr 1.13 1.88 2.43; B 0.58 -3.17 -1.04; B 3.12 -1.26 -0.63"}, "host_atoms_displaced_over_1_Å_at_the_start": {"B": 4}, "rise_in_the_cell's_pressure_on_insertion_GPa": 4.51, "estimated_change_at_a_relaxed_volume_eV": {"solution_energy": -0.47, "barrier": -0.88}, "at_the_top": {"neighbours": {"B": {"count": 2, "shortest_Å": 2.38, "mean_Å": 2.55}, "Zr": {"count": 6, "shortest_Å": 2.62, "mean_Å": 2.85}}, "charge_e": null, "moment_μB": 0.0}, "moving_most_across_the_top": "the guest", "at_the_end": {"neighbours": {"B": {"count": 1, "shortest_Å": 2.33, "mean_Å": 2.33}, "Zr": {"count": 7, "shortest_Å": 2.75, "mean_Å": 2.98}}, "charge_e": -0.72, "volume_Å³": 25.1, "moment_μB": 0.0}, "jump_Å": 2.78, "neighbours_left_behind": 5, "other_atoms_that_moved_over_1_Å": ["B 2.7", "Zr 1.7", "B 1.1"], "band": [[0.0, 0.0], [0.0, 0.38], [0.0, 0.45], [0.2, 1.49], [0.9, 2.81], [1.6, 4.3], [2.3, 4.75], [2.7, 4.58], [2.8, 4.1], [2.8, 3.59], [2.8, 3.45]], "other_bands'_tops_eV": ["8.24 (unfinished)", "8.43 (unfinished)"], "moved_with_spin": false, "rise_in_the_cell's_pressure_from_start_to_top_GPa": 3.24}}, {"cell": 1, "solution_energy_eV": {"PBEsol": 3.5, "RPBE": 3.56}, "end_over_start_eV": {"PBEsol": 1.8, "RPBE": 1.73}, "log10_of_the_hop's_rate_per_s": {"100 °C": {"r²SCAN": -13.9, "PBEsol": -13.1, "RPBE": -12.0, "spread": 1.9}, "400 °C": {"r²SCAN": -1.7, "PBEsol": -1.2, "RPBE": -0.7, "spread": 1.0}}, "in_r²SCAN": {"start's_distance_from_the_void_Å": 1.8, "at_the_start": {"neighbours": {"B": {"count": 3, "shortest_Å": 2.32, "mean_Å": 2.5}, "Zr": {"count": 6, "shortest_Å": 2.78, "mean_Å": 3.09}}, "charge_e": -0.25, "volume_Å³": 23.6, "moment_μB": 0.0, "atoms_near": "B -1.82 1.08 0.95; B 1.28 -0.13 2.20; B -2.47 0.66 -0.60; Zr 0.95 -2.41 1.02; Zr 0.48 2.57 -1.07; B 1.56 1.52 2.04; Zr 2.97 0.50 0.15; B -1.74 1.00 -2.26; Zr -2.09 -1.64 -1.51; B -1.65 -2.43 1.39; Zr 1.15 -1.42 -2.78; B 2.67 -1.91 -0.77; B -0.64 0.42 -3.37; Zr -0.83 -1.02 3.26; B 2.44 1.06 -2.32; B 0.63 1.12 3.33"}, "host_atoms_displaced_over_1_Å_at_the_start": {"B": 3, "Zr": 1}, "rise_in_the_cell's_pressure_on_insertion_GPa": 4.55, "estimated_change_at_a_relaxed_volume_eV": {"solution_energy": -0.47, "barrier": -0.05}, "at_the_top": {"neighbours": {"B": {"count": 2, "shortest_Å": 2.35, "mean_Å": 2.52}, "Zr": {"count": 5, "shortest_Å": 2.67, "mean_Å": 3.1}}, "charge_e": -0.15, "volume_Å³": 24.2, "moment_μB": 0.0, "atoms_near": "B -2.01 0.23 1.19; Zr 0.96 2.44 0.52; B 1.49 1.00 -2.00; Zr -1.76 -2.15 0.25; B -0.08 0.58 -2.82; B -1.08 0.58 2.61; Zr 1.69 -1.85 -1.42; B -2.82 0.00 -0.83; B 0.72 0.74 2.82; B 2.88 0.73 -0.90; B -2.26 -1.23 -1.89; Zr -2.42 2.58 -0.12"}, "moving_most_across_the_top": "the guest", "at_the_end": {"neighbours": {"B": {"count": 5, "shortest_Å": 2.38, "mean_Å": 2.52}, "Zr": {"count": 7, "shortest_Å": 2.81, "mean_Å": 3.06}}, "charge_e": -0.22, "volume_Å³": 23.3, "moment_μB": 0.0}, "jump_Å": 2.46, "neighbours_left_behind": 5, "other_atoms_that_moved_over_1_Å": ["B 2.5", "B 1.5", "B 1.2"], "band": [[0.0, 0.0], [0.3, 0.51], [0.5, 0.72], [0.6, 1.01], [0.6, 1.09], [0.6, 1.28], [0.6, 1.61], [0.7, 1.73], [0.8, 1.91], [1.6, 2.14], [2.5, 1.88]], "other_bands'_tops_eV": ["1.85 (to no well)"], "moved_with_spin": false, "rise_in_the_cell's_pressure_from_start_to_top_GPa": 0.23}}, {"cell": 2, "solution_energy_eV": {"r²SCAN": 2.36, "PBEsol": 1.94, "RPBE": 2.37}, "barrier_eV": {"r²SCAN": 3.4, "PBEsol": 3.49, "RPBE": 3.34}, "top_over_the_element_eV": {"r²SCAN": 5.76, "PBEsol": 5.43, "RPBE": 5.72}, "end_over_start_eV": {"r²SCAN": 2.0, "PBEsol": 2.16, "RPBE": 2.06}, "log10_of_the_hop's_rate_per_s": {"100 °C": {"r²SCAN": -33.1, "PBEsol": -34.3, "RPBE": -32.3, "spread": 2.0}, "400 °C": {"r²SCAN": -12.3, "PBEsol": -13.0, "RPBE": -11.9, "spread": 1.1}}, "in_r²SCAN": {"start's_distance_from_the_void_Å": 0.4, "at_the_start": {"neighbours": {"B": {"count": 3, "shortest_Å": 2.45, "mean_Å": 2.63}, "Zr": {"count": 6, "shortest_Å": 2.79, "mean_Å": 2.91}}, "charge_e": -0.66, "volume_Å³": 25.2, "moment_μB": 0.0, "atoms_near": "B 2.10 0.13 1.27; B -1.17 2.16 1.12; B -2.05 -1.81 -0.06; Zr 1.60 1.50 -1.73; Zr -0.62 -1.22 -2.48; Zr 0.50 -1.05 2.65; Zr -2.23 0.05 1.85; Zr 0.63 -2.90 0.00; B -0.24 1.66 2.49; B 1.38 1.17 2.49; Zr -1.83 1.88 -1.66; B -3.15 -0.60 -0.48; B 2.60 -1.58 1.53"}, "host_atoms_displaced_over_1_Å_at_the_start": {"B": 3}, "rise_in_the_cell's_pressure_on_insertion_GPa": 2.99, "estimated_change_at_a_relaxed_volume_eV": {"solution_energy": -0.21, "barrier": -0.16}, "at_the_top": {"neighbours": {"B": {"count": 1, "shortest_Å": 2.2, "mean_Å": 2.2}, "Zr": {"count": 5, "shortest_Å": 2.6, "mean_Å": 2.9}}, "charge_e": -0.53, "volume_Å³": 25.7, "moment_μB": 0.0}, "moving_most_across_the_top": "the guest", "at_the_end": {"neighbours": {"B": {"count": 2, "shortest_Å": 2.41, "mean_Å": 2.54}, "Zr": {"count": 7, "shortest_Å": 2.66, "mean_Å": 2.89}}, "charge_e": -0.81, "volume_Å³": 24.9, "moment_μB": 0.0}, "jump_Å": 3.22, "neighbours_left_behind": 6, "other_atoms_that_moved_over_1_Å": ["B 3.0", "B 1.5"], "band": [[0.0, 0.0], [0.1, 0.72], [0.1, 1.52], [0.0, 1.59], [0.1, 1.56], [0.2, 1.55], [1.1, 2.96], [1.7, 3.36], [2.2, 3.41], [2.9, 2.6], [3.2, 2.18]], "other_bands'_tops_eV": ["3.53", "3.66", "4.26 (unfinished)"], "moved_with_spin": false, "rise_in_the_cell's_pressure_from_start_to_top_GPa": 1.0}}, {"cell": 2, "took_the_site_of_a_host_atom": "B", "solution_energy_eV": {"r²SCAN": 5.22, "PBEsol": 4.59, "RPBE": 5.04}, "barrier_eV": {"PBEsol": 5.65, "RPBE": 5.03}, "top_over_the_element_eV": {"PBEsol": 10.23, "RPBE": 10.07}, "end_over_start_eV": {"PBEsol": 4.63, "RPBE": 4.11}, "log10_of_the_hop's_rate_per_s": {"100 °C": {"r²SCAN": -57.6, "PBEsol": -63.4, "RPBE": -55.0, "spread": 8.4}, "400 °C": {"r²SCAN": -25.9, "PBEsol": -29.1, "RPBE": -24.5, "spread": 4.6}}, "in_r²SCAN": {"start's_distance_from_the_void_Å": 1.7, "at_the_start": {"neighbours": {"B": {"count": 4, "shortest_Å": 2.53, "mean_Å": 2.6}, "Zr": {"count": 8, "shortest_Å": 2.9, "mean_Å": 2.97}}, "charge_e": -0.59, "volume_Å³": 23.4, "moment_μB": 0.0}, "host_atoms_displaced_over_1_Å_at_the_start": {"B": 4}, "rise_in_the_cell's_pressure_on_insertion_GPa": 3.26, "estimated_change_at_a_relaxed_volume_eV": {"solution_energy": -0.24, "barrier": -0.53}, "at_the_top": {"neighbours": {"B": {"count": 3, "shortest_Å": 2.27, "mean_Å": 2.42}, "Zr": {"count": 6, "shortest_Å": 2.61, "mean_Å": 3.03}}, "charge_e": -0.48, "volume_Å³": 24.2, "moment_μB": 0.0}, "moving_most_across_the_top": "B, 3.1 Å from the guest", "at_the_end": {"neighbours": {"B": {"count": 4, "shortest_Å": 2.35, "mean_Å": 2.49}, "Zr": {"count": 4, "shortest_Å": 2.71, "mean_Å": 2.82}}, "charge_e": -0.23, "volume_Å³": 22.7, "moment_μB": 0.0}, "jump_Å": 3.97, "neighbours_left_behind": 10, "other_atoms_that_moved_over_1_Å": ["B 1.8", "B 1.5", "Zr 1.1"], "band": [[0.0, 0.0], [0.1, 0.14], [0.6, 1.63], [1.6, 2.72], [2.1, 3.52], [3.0, 4.75], [3.1, 5.32], [3.5, 5.23], [3.8, 4.95], [3.9, 4.57], [4.0, 4.33]], "other_bands'_tops_eV": ["5.62", "6.36 (unfinished)", "6.55 (unfinished)", "6.63 (unfinished)"], "moved_with_spin": false, "rise_in_the_cell's_pressure_from_start_to_top_GPa": 2.6}}, {"cell": 3, "took_the_site_of_a_host_atom": "B", "doubts": ["Some of these results are doubtful; see the notes after them."], "solution_energy_eV": {"r²SCAN": 0.33, "PBEsol": 0.42, "RPBE": 0.46}, "barrier_eV": {"r²SCAN": 2.79, "PBEsol": 2.65, "RPBE": 2.65}, "top_over_the_element_eV": {"r²SCAN": 3.12, "PBEsol": 3.07, "RPBE": 3.11}, "end_over_start_eV": {"r²SCAN": 2.8, "PBEsol": 2.64, "RPBE": 2.63}, "log10_of_the_hop's_rate_per_s": {"100 °C": {"r²SCAN": -24.8, "PBEsol": -22.9, "RPBE": -22.9, "spread": 1.9}, "400 °C": {"r²SCAN": -7.7, "PBEsol": -6.7, "RPBE": -6.7, "spread": 1.0}}, "in_r²SCAN": {"start's_distance_from_the_void_Å": 1.8, "at_the_start": {"neighbours": {"B": {"count": 3, "shortest_Å": 2.58, "mean_Å": 2.65}, "Zr": {"count": 7, "shortest_Å": 2.94, "mean_Å": 3.2}}, "charge_e": -0.41, "volume_Å³": 27.4, "moment_μB": 0.0}, "host_atoms_displaced_over_1_Å_at_the_start": {"B": 7, "Zr": 2}, "rise_in_the_cell's_pressure_on_insertion_GPa": 5.16, "estimated_change_at_a_relaxed_volume_eV": {"solution_energy": -0.58, "barrier": -0.09}, "at_the_top": {"neighbours": {"B": {"count": 2, "shortest_Å": 2.49, "mean_Å": 2.51}, "Zr": {"count": 5, "shortest_Å": 2.7, "mean_Å": 2.95}}, "charge_e": -0.83, "volume_Å³": 29.9, "moment_μB": 0.0, "atoms_near": "B 1.51 0.93 -1.75; B 0.22 1.99 -1.54; Zr -1.90 -1.80 -0.69; Zr 0.59 2.49 1.36; Zr 2.11 -0.67 1.93; Zr -1.14 -0.93 2.62; B 1.75 2.40 -1.03; Zr -0.11 -0.20 -3.19; B 0.48 0.83 3.19; B 2.31 -0.35 -2.40"}, "moving_most_across_the_top": "the guest", "at_the_end": {"neighbours": {"B": {"count": 1, "shortest_Å": 2.47, "mean_Å": 2.47}, "Zr": {"count": 7, "shortest_Å": 2.74, "mean_Å": 3.08}}, "charge_e": -0.78, "volume_Å³": 28.9, "moment_μB": 0.0}, "jump_Å": 2.71, "neighbours_left_behind": 7, "other_atoms_that_moved_over_1_Å": ["B 2.0", "B 1.8", "Zr 1.5", "B 1.1", "Zr 1.1"], "band": [[0.0, 0.0], [0.1, 0.4], [0.2, 1.32], [0.3, 1.9], [0.3, 2.52], [0.4, 2.36], [0.4, 2.21], [0.5, 2.27], [1.3, 2.62], [2.1, 2.85], [2.7, 2.8]], "other_bands'_tops_eV": ["3.11 (unfinished)"], "moved_with_spin": false, "rise_in_the_cell's_pressure_from_start_to_top_GPa": 0.38}, "notes_on_the_results": {"doubts": ["The end lies under 0.05 eV below the top, on the band or in the single points, so the guest may fall straight back."]}}, {"cell": 3, "solution_energy_eV": {"r²SCAN": 3.43, "PBEsol": 2.92, "RPBE": 3.34}, "barrier_eV": {"r²SCAN": 1.67, "PBEsol": 1.72, "RPBE": 1.67}, "top_over_the_element_eV": {"r²SCAN": 5.1, "PBEsol": 4.64, "RPBE": 5.01}, "end_over_start_eV": {"r²SCAN": 1.04, "PBEsol": 0.91, "RPBE": 1.02}, "log10_of_the_hop's_rate_per_s": {"100 °C": {"r²SCAN": -9.6, "PBEsol": -10.4, "RPBE": -9.7, "spread": 0.8}, "400 °C": {"r²SCAN": 0.7, "PBEsol": 0.2, "RPBE": 0.6, "spread": 0.5}}, "in_r²SCAN": {"start's_distance_from_the_void_Å": 0.6, "at_the_start": {"neighbours": {"B": {"count": 3, "shortest_Å": 2.43, "mean_Å": 2.57}, "Zr": {"count": 6, "shortest_Å": 2.81, "mean_Å": 2.96}}, "charge_e": -0.41, "volume_Å³": 23.5, "moment_μB": 0.0, "atoms_near": "B 2.14 1.12 0.27; B -2.04 -1.10 -1.01; B -1.51 0.39 -2.27; Zr 1.76 -1.60 1.50; Zr -2.66 0.97 0.41; B -1.44 1.96 -1.53; Zr 0.86 -1.04 -2.56; B 1.36 2.08 1.48; Zr -0.46 0.42 2.94; Zr -1.64 -2.27 1.22; B 2.31 1.40 -1.51; Zr 0.33 3.10 -0.43; B -0.15 2.58 1.83; B -1.70 -2.72 -1.32; B -0.13 -3.41 -0.77; B -3.21 -0.11 -1.60"}, "host_atoms_displaced_over_1_Å_at_the_start": {"B": 1}, "rise_in_the_cell's_pressure_on_insertion_GPa": 3.25, "estimated_change_at_a_relaxed_volume_eV": {"solution_energy": -0.23, "barrier": -0.07}, "at_the_top": {"neighbours": {"B": {"count": 1, "shortest_Å": 2.3, "mean_Å": 2.3}, "Zr": {"count": 6, "shortest_Å": 2.6, "mean_Å": 2.99}}, "charge_e": -0.5, "volume_Å³": 24.7, "moment_μB": 0.0}, "moving_most_across_the_top": "B, 3.2 Å from the guest", "at_the_end": {"neighbours": {"B": {"count": 2, "shortest_Å": 2.51, "mean_Å": 2.52}, "Zr": {"count": 6, "shortest_Å": 2.71, "mean_Å": 2.86}}, "charge_e": -0.5, "volume_Å³": 23.5, "moment_μB": 0.0}, "jump_Å": 2.45, "neighbours_left_behind": 5, "other_atoms_that_moved_over_1_Å": ["B 2.4", "B 2.1", "B 1.4"], "band": [[0.0, 0.0], [0.1, 0.59], [0.1, 1.77], [0.1, 0.96], [0.1, 1.22], [0.1, 0.91], [0.6, 1.16], [1.2, 1.38], [1.6, 1.79], [2.1, 1.4], [2.5, 1.03]], "other_bands'_tops_eV": ["2.47 (unfinished)", "3.76 (unfinished)"], "moved_with_spin": false, "rise_in_the_cell's_pressure_from_start_to_top_GPa": 0.48}}], "run_times": ["a search for paths on the learned potential PET-MAD-S 1.6 (121 atoms): 4,008 s on 16 vCPUs (Intel Xeon).", "r²SCAN relaxations and elastic bands in our DFT code, for a guest in a void, 12 runs (121 atoms): 21 to 96 s each on one H100.", "searches for saddles and their ends with a learned potential, and not DFT, 7 runs (121 atoms): 12 to 70 s each on one shared H100.", "searches for lower electronic states, and single points in r²SCAN, PBEsol and RPBE, in our DFT code, 8 runs (120 to 121 atoms): 23 to 78 s each on one H100.", "a search for paths on the learned potential PET-MAD-S 1.6 (121 atoms): 1,223 s on 4 vCPUs (Intel Xeon).", "r²SCAN relaxation of an element's crystal in our DFT code (2 atoms): 18 s on 8 vCPUs (AMD EPYC).", "PBEsol relaxation of an element's crystal in our DFT code (2 atoms): 12 s on 8 vCPUs (AMD EPYC).", "RPBE relaxation of an element's crystal in our DFT code (2 atoms): 13 s on 8 vCPUs (AMD EPYC).", "searches for lower electronic states, and single points in r²SCAN, PBEsol and RPBE, in our DFT code (120 atoms): 20 s on one H200."]}